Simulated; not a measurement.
{"formula": "Ca4Ti3O10", "space_group": "Pbca", "property": "orbital make-up of the electronic states", "method": {"name": "r²SCAN, with Löwdin's projections of the states", "program": "our DFT code", "known_error": "In our tests on 61 crystals, our DFT code and VASP agreed within 0.05 eV on a centre and 1 point on a share nine times in ten, but another choice of orbitals often changes a share by 10 to 60% of itself, and typically moves a centre by 0.1 eV, or by 0.3 for an early metal's d and 0.7 for a metal's p."}, "notes": ["Our DFT code projects the states on free atoms' orbitals, made orthogonal by Löwdin's method, and our own script averages over energy, so counts and shares are approximate.", "A shell's centre is the mean energy of the middle 80% of its filled states, over all its element's atoms, and its marks are the means around their 10% and 90% points. Its count includes its share of the bonds, so a formally empty shell has one too.", "What a shell has below the lowest energy that is counted, as in the 2s bands of N, O and F, is left out, so its count can be short.", "Energies are from the valence-band top, and states are counted down to −12 eV. A shell may have gaps between its marks, so its centre is a mean and needn't be a level. Weight in a distant band can pull a mark far out, and the centre too.", "The shares of the highest filled and the lowest empty state are means over any states that are degenerate with them. Those within 0.3 eV can differ, since a flatter band nearby can outweigh that state.", "The rest of the states lies in shells that aren't named, such as most elements' outer s, or in no orbital, as between the atoms. Most metals' empty p shells aren't projected on, so their neighbours' counts and shares take in part of that weight.", "The empty d shell of Ca is projected on for the shares, and not for the counts.", "The d shell of Ca is wide enough to take in part of the neighbours' states, so its weight in the filled states can be too high.", "The remaining notes are on the crystal's structure and ground state.", "The gap in r²SCAN is typically 20 to 30% too narrow, by our tests."], "values": {"filled_shells": {"Ti 3d": {"electrons_per_atom": 2.0, "centre_eV": -2.98, "lower_mark_eV": -3.9, "upper_mark_eV": -1.3}, "O 2p": {"electrons_per_atom": 5.1, "centre_eV": -1.88, "lower_mark_eV": -3.7, "upper_mark_eV": -0.3}}, "shares_within_0.3_eV_of_the_valence_band_top_percent": {"O 2p": 95, "Ca 3d": 3, "Ti 3d": 1, "the rest": 2}, "shares_within_0.3_eV_of_the_conduction_band_bottom_percent": {"Ti 3d": 92, "O 2p": 5, "Ca 3d": 2, "the rest": 1}, "shares_of_the_highest_filled_state_percent": {"O 2p": 96, "Ca 3d": 3, "the rest": 1}, "shares_of_the_lowest_empty_state_percent": {"Ti 3d": 94, "Ca 3d": 3, "O 2p": 3}}, "structure": {"cell": {"a": 5.392, "b": 5.453, "c": 27.007}, "sites": [["Ca", "8c", 0.0056, 0.0391, 0.4304], ["Ca", "8c", 0.0073, 0.5408, 0.7949], ["Ti", "4a", 0, 0, 0], ["Ti", "8c", 0.0005, 0.0082, 0.8578], ["O", "8c", 0.0644, 0.5193, 0.2877], ["O", "8c", 0.0736, 0.5175, 0.5704], ["O", "8c", 0.2104, 0.7125, 0.1512], ["O", "8c", 0.2107, 0.7081, 0.8692], ["O", "8c", 0.2093, 0.7095, 0.9891]], "relaxed_in": "r²SCAN", "starting_structure": "a calculated one from the Materials Project"}, "ground_state": {"method": "r²SCAN", "program": "our DFT code", "energy_above_hull_meV_per_atom": 7, "magnetic_order": "none"}, "run_times": {"this_property": ["Our DFT code, r²SCAN single point with density of states, 2 runs (68 atoms, 75 k-points, 330-point k-mesh for the density of states): 3.8 to 4.9 min each on 16 vCPUs (AMD EPYC).", "Of these, the runs added for the analysis of the shells (methods run: r²SCAN) used 78 vCPU-minutes.", "Of these, the runs added for the analysis of the band edges (methods run: r²SCAN) used 61 vCPU-minutes.", "A calculation may also rest on runs that weren't added for it."]}}